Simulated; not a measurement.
{"formula": "La2RhSi2", "space_group": "C2/m", "property": "relaxed structure and formation energy", "method": {"name": "r²SCAN", "program": "dft", "known_error": "On alloys and other crystals with few anions or none in our tests, it missed measured formation enthalpies by 0.05 eV per atom and volumes by 1.5% on average. Its competing phases and elements may have used any of our builds. Put on one zero, their energies agreed within 0.13 meV per atom in nine of ten, but about one magnetic run in fifty ended in another state."}, "notes": ["A learned potential took the relaxation's first steps, and DFT finished it. No distortion of lower symmetry was looked for, except any that an order of spins or orbitals brings, so the crystal may be unstable against one.", "The hull is built from a list of measured and predicted phases of these elements, in the same method. Most of those were relaxed by a learned potential and then loosely by DFT, which in a few left the potential's cell as it was.", "In our tests the cohesive energies of 22 transition metals missed by 0.4 eV per atom on average, and a compound carries its elements' errors in proportion.", "The states at the Fermi level are averaged over about 0.1 eV.", "A label such as La1 counts that element's sites, in the structure's order.", "The formation energy is relative to double hcp La, fcc Rh and diamond Si."], "values": {"formation_energy_eV_per_atom": -0.918, "energy_above_hull_meV_per_atom": 39, "cohesive_energy_eV_per_atom": 5.45, "band_gap_eV": 0.0, "states_at_fermi_level_per_eV_per_atom": 0.79, "unenhanced_sommerfeld_coefficient_mJ_per_K2_per_mol_of_atoms": 1.86, "density_g_per_cm3": 6.21, "volume_Å3_per_atom": 23.38, "magnetic_order": "none", "dimensions_of_bonding": 3, "is_polar": false, "nearest_neighbours_Å": {"Si–Si": 2.39, "Rh–Si": 2.47, "La–Rh": 3.0, "La–Si": 3.06}, "neighbours": {"La1": "2 Rh at 3.00 Å, 6 Si at 3.06 to 3.33 Å and 4 La (2 at 3.65 and 2 at 3.98 Å)", "La2": "7 Si at 3.17 to 3.33 Å, 4 Rh (1 at 3.21, 2 at 3.27 and 1 at 3.30 Å) and 1 La at 3.98 Å", "Rh": "3 Si (2 at 2.47 and 1 at 2.50 Å) and 6 La at 3.00 to 3.30 Å", "Si1": "1 Si at 2.39 Å, 2 Rh at 2.47 Å and 6 La at 3.06 to 3.33 Å", "Si2": "1 Si at 2.46 Å, 1 Rh at 2.50 Å (Si–Si–Rh 113°) and 7 La at 3.12 to 3.33 Å"}, "lowest_mixture_of_other_formulas": [{"formula": "LaRhSi", "space_group": "P2_13", "share_of_atoms": 0.48, "formation_energy_eV_per_atom": -1.054, "structure_is_from": "the Materials Project"}, {"formula": "La4Si3", "space_group": "I-43d", "share_of_atoms": 0.28, "formation_energy_eV_per_atom": -0.762, "structure_is_by_analogy": true}, {"formula": "La2RhSi3", "space_group": "P6/mmm", "share_of_atoms": 0.24, "formation_energy_eV_per_atom": -0.989, "structure_is_from": "the Materials Project"}], "energy_above_that_mixture_meV_per_atom": 39}, "structure": {"cell": {"a": 11.211, "b": 4.256, "c": 11.078, "beta": 117.79}, "sites": [["La", "4i", 0.1058, 0, 0.397], ["La", "4i", 0.2884, 0, 0.8566], ["Rh", "4i", 0.4518, 0, 0.193], ["Si", "4i", 0.0376, 0, 0.9154], ["Si", "4i", 0.3984, 0, 0.3884]], "relaxed_in": "r²SCAN", "before_relaxation": {"source": "a calculated one from the Alexandria database", "space_group": "C2/m", "cell": {"a": 11.165, "b": 4.269, "c": 11.072, "beta": 117.96}, "sites": [["La", "4i", 0.1058, 0, 0.3975], ["La", "4i", 0.2882, 0, 0.8552], ["Rh", "4i", 0.4488, 0, 0.1907], ["Si", "4i", 0.0382, 0, 0.9162], ["Si", "4i", 0.3966, 0, 0.3887]]}}, "notes_on_the_results": {"notes": ["Another structure of this formula, one built by analogy with a form of Y₂RhSi₂, in space group C2/m too but with its atoms arranged differently, lies 18 meV per atom above the crystal.", "The relaxed crystal is itself among the listed phases, one from Alexandria.", "No lower state came from starting with parallel or opposed spins."]}, "run_times": {"relaxation_and_ground_state": ["The learned potential PET-MAD, first guess at the structure, which DFT may not use (10 atoms): 14 s on 4 vCPUs (AMD EPYC).", "r²SCAN single point, 2 runs (10 atoms): 12 s (128 k-points, light settings) and 20 s (40 k-points, spin-polarised) on 4 vCPUs (AMD EPYC).", "r²SCAN single point, 8 runs (10 atoms): from 8 s (128 k-points, spin-polarised, light settings) to 13 s (450 k-points) on 16 vCPUs (AMD EPYC), summing to 79 s.", "r²SCAN relaxation (10 atoms, 200 k-points, 7 steps): 18 s on 16 vCPUs (AMD EPYC).", "r²SCAN single point with band energies (10 atoms, 240 k-points, bands at 283 k-points): 14 s on 16 vCPUs (AMD EPYC).", "Together these used 33 vCPU-minutes."]}}